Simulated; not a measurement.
{"material": "amorphous Ge₁₇Sb₈Te₇₅", "nominal_atomic_percent": {"Ge": 17.0, "Sb": 8.0, "Te": 75.0}, "how_its_cells_were_made": "A learned potential (a NEP) cooled 6 melts of about 100 atoms (starting temperature 1200 K) at 0.7 K/ps, under 0.3 GPa, and another, PET-MAD, annealed them. VASP, in r²SCAN+rVV10 without spin, then relaxed each glass's atoms and volume at 0 K. The melts were cooled under a load, which was chosen to bring six trial glasses near their measured densities. So fast a quench leaves more disorder than a real glass has, and the composition may really crystallise or unmix.", "cell": "Number 3 of 6. One cell's values scatter about the glass's.", "atoms_in_the_cell": {"Ge": 17, "Sb": 8, "Te": 75}, "structure": {"method": "A learned potential's quench, last relaxed in r²SCAN+rVV10 by our DFT code.", "cubic_cell_side_angstrom": 15.135, "positions_angstrom": {"Ge": [[12.68, 1.05, 1.31], [4.46, 10.42, 0.43], [12.74, 3.15, 4.76], [1.76, 11.43, 10.74], [14.64, 12.44, 5.13], [3.04, 7.41, 2.6], [7.87, 12.75, 0.59], [3.1, 5.47, 5.91], [13.79, 3.24, 0.68], [11.6, 13.97, 0.48], [3.67, 12.94, 13.55], [9.02, 0.44, 2.91], [13.65, 5.91, 12.88], [14.0, 1.01, 7.39], [3.82, 13.93, 2.01], [7.21, 9.35, 9.64], [2.52, 8.69, 8.2]], "Sb": [[1.77, 6.67, 12.0], [10.44, 11.35, 5.32], [13.17, 7.91, 3.76], [8.82, 1.4, 14.1], [12.1, 4.21, 9.35], [4.13, 13.67, 5.73], [8.47, 4.79, 11.42], [1.31, 0.93, 3.69]], "Te": [[13.82, 4.79, 2.76], [5.01, 14.93, 8.04], [14.58, 10.69, 11.63], [14.6, 8.36, 10.1], [4.99, 3.43, 5.87], [7.25, 7.84, 13.09], [4.55, 0.6, 3.77], [6.1, 7.15, 10.64], [8.27, 5.39, 1.11], [7.9, 8.99, 7.16], [1.55, 10.45, 4.68], [9.1, 10.23, 11.2], [5.25, 11.15, 9.4], [9.2, 3.59, 5.2], [13.66, 14.26, 10.76], [1.01, 9.07, 2.22], [7.44, 4.39, 7.22], [4.67, 7.44, 4.71], [11.01, 6.92, 5.38], [4.78, 9.54, 6.83], [12.19, 7.62, 11.44], [8.3, 0.72, 5.38], [4.53, 4.16, 1.17], [10.45, 2.43, 2.08], [1.04, 2.53, 0.01], [12.02, 4.23, 14.08], [15.06, 3.35, 6.37], [6.65, 4.1, 3.06], [4.67, 7.81, 0.57], [1.46, 14.82, 6.24], [3.58, 9.62, 11.22], [14.98, 15.02, 14.75], [0.26, 0.96, 9.66], [8.59, 6.95, 3.96], [7.41, 13.45, 11.35], [0.14, 4.43, 11.47], [9.77, 13.47, 13.77], [13.83, 5.64, 7.42], [2.1, 11.27, 14.79], [5.2, 11.76, 2.61], [4.0, 0.05, 14.84], [8.02, 9.63, 3.36], [4.1, 3.01, 8.85], [10.29, 11.83, 9.19], [10.78, 9.49, 7.6], [11.54, 1.99, 7.76], [12.07, 7.53, 1.17], [9.78, 5.78, 8.88], [9.99, 2.4, 11.2], [3.38, 5.83, 8.68], [2.64, 13.79, 11.36], [3.1, 2.7, 11.56], [13.55, 12.37, 0.01], [10.17, 13.23, 2.64], [1.79, 11.38, 8.12], [7.33, 12.99, 5.35], [13.48, 0.61, 3.79], [12.77, 10.74, 3.78], [1.24, 13.58, 2.28], [2.23, 4.92, 2.5], [7.41, 13.35, 8.19], [13.99, 11.95, 7.69], [11.71, 13.46, 6.69], [11.15, 10.0, 0.3], [13.01, 0.77, 12.84], [7.18, 3.8, 14.15], [7.36, 2.4, 9.75], [0.77, 8.2, 6.14], [6.55, 0.78, 12.23], [9.8, 6.62, 13.34], [7.09, 0.4, 1.14], [8.41, 9.6, 0.63], [5.98, 11.57, 13.66], [4.04, 4.96, 12.73], [0.24, 7.2, 14.38]]}}, "density": {"method": "The volume that VASP's r²SCAN+rVV10 gave after the learned potential's quench.", "known_error": "It was about 4% under the measured density in 32 chalcogenide glasses and films.", "g_per_cm3": 5.64}, "thermal_conductivity": {"method": "Calculated by the harmonic theory of Allen and Feldman, in r²SCAN+rVV10 without spin, by our plane-wave PAW DFT code. That relaxed the cell's atoms again at its volume, to 0.003 eV/Å, and found its force constants by perturbation theory, at 300 eV and Γ. They were interpolated to 4×4×4 wavevectors, with the long-ranged forces of the Born charges. A mode's diffusivity sums its couplings to the others by the heat flux, and we gave that sum's delta function a Gaussian's standard deviation of 0.27 meV, which is four spacings of the lower half of the modes. The modes have Bose–Einstein statistics, and the structure is frozen at every temperature. Anharmonicity, the long free paths of sound waves, any electrons' heat and a film's interfaces are left out.", "known_error": "It usually reads low, and it failed its check on changes. For about 35 chalcogenide glasses and films at room temperature, it gave a median of about 0.75 of the measured value, and 0.6 to 1.15 for eight in ten. Most bulk selenides read about 0.7, as did Ge₂Sb₂Te₅, the best-measured film, while one laboratory's films and two Te-rich glasses mostly read high. It followed the changes among bulk Ge–Ga–Se glasses, but among like tellurides it did worse than assuming none. Other temperatures are unchecked, and many such glasses soften or crystallise below 600 K.", "at_300_k_w_per_m_k": 0.14, "along_x_y_and_z_at_300_k_w_per_m_k": [0.147, 0.118, 0.155], "by_temperature_w_per_m_k": {"100 K": 0.132, "150 K": 0.137, "200 K": 0.138, "250 K": 0.139, "300 K": 0.14, "400 K": 0.14, "500 K": 0.14, "600 K": 0.141}}, "dielectric_response": {"method": "Perturbation theory in r²SCAN+rVV10 by our DFT code, on one shifted k-point, with the ions' part from the harmonic modes at Γ. One soft mode can dominate that part in a cell.", "known_error": "These weren't checked against measurements, and defect levels in a quenched cell's gap can inflate them. In 99 chalcogenide cells the electronic constant was a median 6% above that of a method in VASP, and the static one 9%. In this cell, the program warned that the k-points may be too few for this response.", "electronic_dielectric_constant": 19.2, "static_dielectric_constant": 45.3, "mean_born_charges_e": {"Ge": 2.31, "Sb": 3.45, "Te": -0.89}}, "run_times": ["r²SCAN+rVV10 relaxation, perturbation theory with a field and Allen–Feldman sums in our DFT code (100 atoms): 3,170 s on 16 vCPUs (AMD EPYC)."]}